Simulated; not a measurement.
{"formula": "Fe6Ge2C", "space_group": "P4/mmm", "property": "band gap", "method": {"name": "HSE06, without phonons or spin–orbit coupling", "program": "dft", "known_error": "In our tests HSE06 closed several narrow gaps, of up to 0.3 eV, and an optical one of 0.75 eV. A zero can also be false where the real crystal has a lower symmetry."}, "notes": ["The remaining notes are on the crystal's structure and ground state.", "r²SCAN puts the magnetic metals Cr, Fe and Co too low in energy beside many of their compounds, so one that has been made can seem unstable, most of all where that element is among its competing phases.", "r²SCAN can give a metal moments that are too large, or that the real one lacks, and can choose the wrong order."], "caution": "The crystal's structure or ground state is in some doubt; see the notes after the results.", "values": {"band_gap_eV": 0.0}, "structure": {"cell": {"a": 3.856, "c": 7.067}, "sites": [["Fe", "2e", 0, 0.5, 0.5], ["Fe", "2f", 0, 0.5, 0], ["Fe", "2g", 0, 0, 0.275], ["Ge", "2h", 0.5, 0.5, 0.259], ["C", "1a", 0, 0, 0]], "relaxed_in": "r²SCAN", "starting_structure": "a calculated one from the Alexandria database"}, "ground_state": {"method": "r²SCAN", "program": "dft", "energy_above_hull_meV_per_atom": 155, "band_gap_eV": 0.0, "magnetic_order": "ferrimagnetic", "kind_of_order_is_decided_in_this_method": false}, "notes_on_the_results": {"notes": ["Neither spin has a gap at the Fermi level in HSE06.", "The remaining notes are on the crystal's structure and ground state.", "The magnetic order is undecided, since the lowest states are too close to rank with confidence."]}, "run_times": {"this_property": ["HSE06 single point with band energies (9 atoms, 144 k-points, bands at 9 k-points, spin-polarised): 4.5 min on 16 vCPUs (AMD EPYC).", "HSE06 single point (9 atoms, 144 k-points, spin-polarised): 25 s on 16 vCPUs (Intel Xeon).", "Together these used 78 vCPU-minutes."]}}